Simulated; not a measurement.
{"formula": "Pd5InSe", "space_group": "P4/mmm", "property": "vacancy", "of": {"defect": "Se vacancy", "charge": 0}, "method": {"name": "r²SCAN supercell, relaxed in a fixed cell", "program": "dft", "known_error": "In 25 pure metals the vacancy's energy was 0.3 eV from the measured one on average and up to 1.1 eV off; no alloy or metallic compound was checked, and of magnetic compounds only two oxides, whose O vacancies were 0.3 and 0.9 eV too high."}, "notes": ["It is in a supercell of 56 atoms that repeats every 10.7 Å.", "In the compound the chemical potential of Se is at most its element's, and wherever it is lower, the vacancy costs less by as much."], "caution": "Some of these results are doubtful; see the notes after them.", "structure": {"cell": {"a": 4.048, "c": 7.064}, "sites": [["Pd", "1a", 0, 0, 0], ["Pd", "4i", 0, 0.5, 0.2788], ["In", "1c", 0.5, 0.5, 0], ["Se", "1b", 0, 0, 0.5]], "relaxed_in": "r²SCAN", "starting_structure": "a calculated one from the Materials Project"}, "values": {"formation_energy_with_its_atom_put_in_its_element_eV": 1.55, "the_same_with_no_atom_moved_eV": 1.93, "element_as": "trigonal Se (space group P3_121)", "change_of_net_moment_muB": 0.0}, "ground_state": {"method": "r²SCAN", "program": "dft", "energy_above_hull_meV_per_atom": 1, "magnetic_order": "none"}, "notes_on_the_results": {"notes": ["The energy with no atom moved is rough, since it adds the gain by relaxing as found on the relaxation's coarser k-points.", "Relaxing moves the nearest atoms: 8 Pd by 0.10 Å inwards.", "The final run's finer k-points lowered the vacancy's energy by 0.18 eV, which is included. A learned potential (PET-OMat) gave DFT its first guess, and found no other low minimum by pushing the atoms around this vacancy."]}, "run_times": {"this_property": ["The learned potential PET-OMat, relaxations of a supercell with a vacancy (55 atoms, 1 defect position): 34 s on 16 vCPUs (AMD EPYC).", "r²SCAN relaxation in a fixed cell, 2 runs (16 k-points, 4 steps): 22 s (56 atoms) and 25 s (55 atoms) on 16 vCPUs (AMD EPYC).", "r²SCAN single point, 3 runs (55 atoms): from 26 s (16 k-points, spin-polarised) to 87 s (144 k-points) on 16 vCPUs (AMD EPYC), summing to 2.4 min.", "r²SCAN single point, 3 runs: from 7 s (7 atoms, 128 k-points) to 49 s (55 atoms, 16 k-points) on 4 vCPUs (AMD EPYC), summing to 74 s.", "Together these used 65 vCPU-minutes.", "Its runs, timed or not, include those on the perfect crystal, but not any shared ones behind its element's energy."]}}